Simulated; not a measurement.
{"property": "capture of carriers at a defect's level", "host": "monoclinic HfO₂", "formula": "HfO2", "space_group": "P2_1/c", "defect": "Al on a site of Hf next to N on a site of O", "symbol": "Al_Hf–N_O", "level": "(0/-1)", "lies_on": "site 2 of O's 2 kinds (3 Hf at a mean 2.08 Å in the crystal)", "series": ["Capture at the levels of Al_Hf–N_O in monoclinic HfO₂", "Capture at the (0/-1) level of Al_Hf in monoclinic HfO₂, alone and with a neighbouring defect", "Capture at the (0/-1) level of N_O in monoclinic HfO₂, alone and with a neighbouring defect"], "method": "Every value is calculated by DFT, and not measured, in our plane-wave PAW DFT code. Each is under its method's name: the screened hybrid HSE06; DD-r²SCAN, which is r²SCAN with a share of 1/ε∞ = 0.22 of unscreened exact exchange; the middle-range hybrid HISS; or plain r²SCAN, whose gap is too narrow. The cell has 144 sites, on r²SCAN's lattice, with one mean-value k-point and smooth cutoffs centred on 510 eV (HSE06 and HISS) and 540 eV (DD-r²SCAN and r²SCAN). Each charge's start came from a search of many sites, shapes and spins in r²SCAN and HSE06, on an earlier build. HSE06 relaxed those starts. To find two states that a downhill path joins, one charge's structure is then given the other charge and relaxed. Each method relaxed both states at those spins, and followed each along the line through the minima, with closed shells kept unpolarised. Lower electronic states were searched for at both minima's structures, and not at the other points. The points take a looser SCF tolerance than the default, which moved a test's energy by under 0.2 meV. Where the carrier leaves its orbital on the defect, the difference of the two curves is extended as a straight line. Levels have Kumagai and Oba's correction (Phys. Rev. B 89, 195205), and count from that method's own band edges. The ions beyond the cell are added, as a second vibration that a point charge displaces, to the relaxation energies, Huang–Rhys factors, light, barriers and cross-sections. Cross-sections follow Alkauskas, Yan and Van de Walle (Phys. Rev. B 90, 075202), on each method's anharmonic curves. All take HSE06's electron–phonon coupling with the bands within 26 meV of the edge, uncorrected for the cell's charge, and a point charge's Sommerfeld factor at HSE06's harmonic mean mass. That analysis is by our own code. There is no spin–orbit coupling, dispersion term, vibrational entropy or narrowing of the gap by vibrations.", "lab_check": {"result": "This kind missed most of the marks that were set before it was compared with measurements. Only its levels passed. The figures are HSE06's, mostly for Si, Ge and GaN, and no gate oxide or silicon nitride was checked.", "levels": "Passed in HSE06 and DD-r²SCAN, and missed in the other two. 55 of 57 were found, and missed by 0.13 eV on average (10% of the gap), and by up to 0.67. DD-r²SCAN's missed by 0.13, HISS's by 0.18 and r²SCAN's by 0.28. Differences within a host missed by 0.14 eV, which is 90% of their mean size, though those over 0.2 eV had the right sign in 93% of pairs. The only three in oxides (Ga₂O₃ and ZnO) were all about 0.4 eV too shallow (34 to 71% of their depth). HSE06's gaps of GaN and AlN are 8% too narrow, and the other hybrids' 5 to 16% too wide. Oxides' gaps may be further off.", "relaxation_energies": "Missed. 20 were too large by 0.17 eV on average (53% of the measured mean), as an offset and not a factor, and the other hybrids' were larger still. In GaN about 0.07 eV of that comes from how the measured ones are defined. Changes within a host were good to 28%, and those over 0.1 eV had the right sign in 96% of pairs. Ten phonon energies were 37% too low, largely as they leave out the ions beyond the cell.", "light": "Missed. All 16 energies were too low, by 0.45 eV on average (17%; DD-r²SCAN's missed by 12% and HISS's by 11%) and by up to 1.3 in ZnO, though changes over 0.2 eV within a host all had the right sign. Ten widths in GaN were within 11% on average, but their order was unreliable.", "cross_sections": "Missed badly. 30 of 44 got a value. The 16 that release under three times their relaxation energy were off by a median factor of 10, and by up to 10⁵. The other 14 were off by a median factor of about 6,000, and by up to 10¹⁰ or more, nearly all too low, as were all 7 at attractive centres.", "barriers": "Missed. The cross-sections' own had a value for only 11, which missed by 0.02 eV on average, or as much as their size. Of the 16 classical barriers on the curves, 8 were under 0.1 eV, and the rest were 0.12 to 2.3 eV. So a high barrier or a small cross-section here doesn't show that the real capture is slow."}, "known_error": "A random sample, of 69 levels of 25 defects, was repeated in HSE06 in a cell about twice as large, at one k-point. In gaps over 2 eV the levels moved by 0.3% of the gap on average, the relaxation energies by 1.5% of their mean and the barriers by 5% of theirs. In narrower gaps those were 1.3%, 7% and 27%, the last mostly in a few cases. Cross-sections typically moved under twofold, but at worst by over 10⁵ (in Ge). By the later, fuller set of those repeats, about one in nine distances between the minima, and one in seven Huang–Rhys factors, moved by 10% or more. Searching 26 crossings in all coordinates changed their barriers by about 20% of their mean, and lowered 5 by over 0.1 eV. In a small cell, VASP's HSE06 repeated 172 sums of the two relaxation energies to 0.3% of their mean in the wider gaps, and to 0.5% in the narrower. In one more it ended in another electronic state, and was 55% higher. A barrier that rests on an extended curve is rough. Searching 61 defects again, with three times the random moves, found a lower state at 7 of their 183 stable charges (4%).", "definitions": "Q is the mass-weighted distance along the straight line from the higher charge's minimum (x = 0) to the lower's (x = 1). A charge's relaxation energy is its energy at the other's structure above its own minimum. Its phonon energy is from the cell's curvature along Q about that minimum, and its Huang–Rhys factor counts the phonons in its relaxation. A barrier on the curves is the least classical energy at which the two states meet, with the carrier at its band's edge. Tunnelling or a crossing off the line can make a real activation energy far lower, and a repulsive centre's field adds to it. Marcus's is (released − λ)²/4λ, for the mean relaxation energy λ, where the two are within twofold. A capture is inverted if it releases more than the final charge's relaxation energy. Light's energies are vertical ones, between the level and that band's edge. They're given where they lie in the gap and both charges keep the carrier on the defect, and don't show that it glows. A width is at half height, for a Gaussian. It takes one vibration along the line for all those in the cell, and so is narrower than they would give wherever soft and stiff ones both take part. A cross-section is for direct capture by many phonons alone, into one final structure, and is the coefficient over √(3kT/m), with the density-of-states mass. It leaves out capture through excited or hydrogen-like states, other vibrations, Auger capture and light, so a real one can be far larger. The carrier is taken to be in its band, though many oxides trap holes by themselves. A host's atom between the sites, with an empty site beside it, has sometimes just swung aside by about 1 Å, with its bonds whole. A small v is a vacancy.", "notes_with_values_in_HSE06_unless_they_name_another_method": ["In this host HSE06 traps a hole with no defect, about 0.11 eV from its band's edge. So a defect binds one only by as much as its level is deeper than that.", "Some of these results are doubtful; see the notes after them."], "band_gap_eV": {"HSE06": 5.72, "DD-r²SCAN": 6.58, "HISS": 6.58, "r²SCAN": 4.59}, "level_above_valence_band_eV": {"HSE06": 2.38, "DD-r²SCAN": 2.6, "HISS": 2.82, "r²SCAN": 1.43}, "distance_between_the_minima_u½Å": {"HSE06": 7.31, "DD-r²SCAN": 7.28, "HISS": 7.25, "r²SCAN": 7.28}, "longest_move_of_an_atom_Å": {"HSE06": 1.15, "DD-r²SCAN": 1.15, "HISS": 1.16, "r²SCAN": 1.13}, "part_of_each_relaxation_energy_from_ions_beyond_the_cell_eV": 0.28, "states": [{"charge": 0, "net_spin_μB": 0, "structure_in_HSE06": "One Al lies 0.41 Å from a 7-fold site of Hf, with 4 O at 1.79 to 2.01 Å and 1 N at 1.91 Å. One N lies between the sites, with 1 O at 1.50 Å, 1 Al at 1.91 Å and 2 Hf at 2.17 to 2.40 Å. A 3-fold site of O is empty, 2.35 Å from the Al and 1.28 Å from the N. Those two atoms are 1.91 Å apart.", "relaxation_energy_eV": {"HSE06": 2.43, "DD-r²SCAN": 2.47, "HISS": 2.67, "r²SCAN": 1.82}, "phonon_energy_meV": {"HSE06": 48, "DD-r²SCAN": 47, "HISS": 51, "r²SCAN": 44}, "Huang_Rhys_factor": {"HSE06": 48.0, "DD-r²SCAN": 50.0, "HISS": 51.0, "r²SCAN": 38.0}}, {"charge": -1, "net_spin_μB": 1, "structure_in_HSE06": "One Al lies 0.31 Å from a 7-fold site of Hf, with 5 O at 1.85 to 2.11 Å and 1 N at 1.99 Å. One N lies on a 3-fold site of O, with 1 Al at 1.99 Å, 2 Hf at 2.18 to 2.20 Å and 5 O at 2.67 to 2.81 Å. Those two atoms are 1.99 Å apart.", "relaxation_is_a_rough_one_from_an_extended_curve_in": "HSE06, HISS and r²SCAN", "relaxation_energy_eV": {"HSE06": 4.36, "DD-r²SCAN": 4.04, "HISS": 4.93, "r²SCAN": 4.11}, "phonon_energy_meV": {"HSE06": 45, "DD-r²SCAN": 45, "HISS": 46, "r²SCAN": 44}, "Huang_Rhys_factor": {"HSE06": 95.0, "DD-r²SCAN": 87.0, "HISS": 100.0, "r²SCAN": 90.0}}], "electron_capture": {"reaction": "Al_Hf–N_O(0) + e⁻ → Al_Hf–N_O(-1)", "centre": "neutral", "energy_released_eV": {"HSE06": 3.34, "DD-r²SCAN": 3.98, "HISS": 3.75, "r²SCAN": 3.16}, "barrier_rests_on_an_extended_curve_in": "HSE06, DD-r²SCAN, HISS and r²SCAN", "barrier_on_the_curves_eV": {"DD-r²SCAN": 0.05}, "Marcus's_barrier_eV": {"HSE06": 0.0, "DD-r²SCAN": 0.04, "HISS": 0.0}, "absorbed_light_that_frees_the_carrier_eV": {"DD-r²SCAN": 6.45, "HISS": 6.42}, "doubts_on_the_cross_section": "A value over 2.7e-14 cm² passes what s-wave scattering allows at 300 K, so it only shows that the capture is very fast.", "direct_multiphonon_cross_section_at_300_K_cm²": {"HSE06": 5.2e-15, "DD-r²SCAN": 7.9e-14, "HISS": 2.7e-15, "r²SCAN": 8.4e-15}, "its_range_among_the_hybrids_in_decades": 1.5, "in_HSE06": {"coupling_eV_per_u½Å": 0.06, "coupling_taken_at": "Al_Hf–N_O(-1)", "Sommerfeld_factor_at_300_K": 1.0, "coefficient_at_300_K_cm³_per_s": 4.9e-08, "cross_section_cm²": {"150 K": 1.5e-15, "450 K": 1.1e-14}, "its_activation_energy_near_300_K_eV": 0.05}}, "hole_capture": {"reaction": "Al_Hf–N_O(-1) + h⁺ → Al_Hf–N_O(0)", "centre": "attractive", "energy_released_eV": {"HSE06": 2.38, "DD-r²SCAN": 2.6, "HISS": 2.82, "r²SCAN": 1.43}, "barrier_on_the_curves_eV": {"HSE06": 0.0, "DD-r²SCAN": 0.01, "HISS": 0.02}, "Marcus's_barrier_eV": {"HSE06": 0.08, "DD-r²SCAN": 0.03, "HISS": 0.06}, "emitted_light_eV": {"DD-r²SCAN": 0.13, "HISS": 0.15}, "no_cross_section": "No usable electron–phonon coupling was obtained."}, "agreement_between_methods": {"the_level_lies": {"in the gap's lower half": "HSE06, DD-r²SCAN, HISS and r²SCAN"}, "the_lower_barrier_on_the_curves_is": {"the hole's": "HSE06 and HISS", "neither, within 0.05 eV or both too high": "DD-r²SCAN and r²SCAN"}, "the_electron's_capture_is": {"not inverted": "HSE06, DD-r²SCAN, HISS and r²SCAN"}, "the_hole's_capture_is": {"not inverted": "HSE06 and r²SCAN", "inverted": "DD-r²SCAN and HISS"}, "range_of_λ_among_the_hybrids_as_percent_of_its_mean": 16}, "atoms_in_HSE06": {"orbital_that_takes_the_carrier": "By Löwdin's projections at x = 0.5 and one k-point, which can make like atoms differ, it has 56% on N1 (mostly p), 22% on O1 (mostly p) and 7% on Hf2 (mostly d), and 1% on the half of the atoms that is furthest from the defect.", "bonds_and_near_distances_that_change_most_Å_from_0_to_-1": ["Hf2–N1 3.463 → 2.176", "O1–N1 1.503 → 2.668", "Hf3–N1 2.400 → 3.453", "O7–Al1 2.685 → 2.081", "Hf2–O10 2.034 → 2.209", "Hf5–O7 2.065 → 2.228"], "columns": "atom | place at x = 0, in Å from the defect's middle | move to x = 1, in Å | moments at x = 0 and 1, in μB | Bader charges likewise", "nearest_atoms": ["Al1 | -0.31 -1.17 0.62 | 0.04 0.21 0.07 | 0.00 0.03 | 2.56 2.57", "N1 | -0.47 0.46 -0.36 | 1.14 0.07 0.13 | 0.00 0.76 | -1.10 -1.39", "O1 | -1.60 0.33 -1.34 | -0.11 0.09 -0.07 | 0.00 0.01 | -1.00 -1.36", "O2 | 1.33 -1.88 0.69 | -0.03 -0.06 0.09 | 0.00 0.02 | -1.49 -1.45", "O3 | -1.42 -2.30 1.63 | 0.02 -0.04 0.01 | 0.00 0.00 | -1.51 -1.47", "O4 | 0.30 -0.17 2.17 | 0.04 -0.07 0.21 | 0.00 0.01 | -1.45 -1.44", "O5 | -1.05 -2.22 -0.92 | 0.02 0.08 0.02 | 0.00 0.00 | -1.48 -1.47", "Hf1 | 0.03 1.38 -2.25 | -0.02 -0.07 0.08 | 0.00 0.03 | 2.71 2.72", "Hf2 | 2.67 1.87 0.03 | -0.21 -0.12 -0.02 | 0.00 0.04 | 2.73 2.73", "Hf3 | -2.47 1.72 0.06 | -0.09 0.00 -0.07 | 0.00 0.01 | 2.75 2.78", "O6 | 1.75 2.37 -1.78 | -0.01 0.06 -0.08 | 0.00 0.00 | -1.38 -1.37", "O7 | -2.23 0.41 1.64 | 0.38 -0.19 -0.30 | 0.00 0.01 | -1.38 -1.47", "O8 | -1.03 2.98 -1.02 | 0.00 -0.07 0.06 | 0.00 0.01 | -1.40 -1.41", "O9 | 1.32 3.20 0.73 | -0.02 0.04 0.01 | 0.00 0.02 | -1.36 -1.36", "Hf4 | -2.17 -1.29 -2.63 | 0.01 0.10 0.05 | 0.00 0.00 | 2.76 2.76", "Hf5 | -3.05 -1.20 2.64 | 0.05 -0.03 -0.05 | 0.00 0.00 | 2.78 2.77", "O10 | 4.10 2.92 -0.95 | -0.03 -0.04 -0.02 | 0.00 0.00 | -1.38 -1.41"]}, "curves_in_HSE06": {"columns": "x | Q in u½Å | the cell's energy in eV above its own minimum, of Al_Hf–N_O(0) | of Al_Hf–N_O(-1). Brackets mark a point that the curve leaves out, as one charge's electrons are changing their state there or before it, and a dash one that wasn't obtained.", "points": ["-0.34 | -2.45 | 2.647 | –", "-0.26 | -1.92 | 1.445 | –", "-0.19 | -1.37 | 0.639 | –", "-0.12 | -0.85 | 0.220 | (3.707)", "0.00 | 0.00 | 0.000 | (3.457)", "0.10 | 0.73 | 0.112 | (3.202)", "0.20 | 1.46 | 0.381 | 2.686", "0.30 | 2.19 | 0.737 | 2.146", "0.40 | 2.92 | 1.131 | 1.708", "0.50 | 3.65 | 1.533 | 1.374", "0.60 | 4.38 | 1.874 | 1.114", "0.70 | 5.11 | 2.021 | 0.801", "0.80 | 5.84 | 2.049 | 0.393", "0.90 | 6.57 | 2.054 | 0.107", "1.00 | 7.31 | 2.144 | 0.000", "1.12 | 8.16 | 2.517 | 0.184", "1.21 | 8.81 | 3.108 | 0.640", "1.29 | 9.44 | 4.025 | 1.442", "1.37 | 10.04 | 5.298 | 2.642"]}, "host_crystal": {"primitive_cell_Å": ["5.1136 0.0000 -0.0068", "0.0000 5.1816 0.0000", "-0.8647 0.0000 5.2237"], "supercell_matrix": [[-1, 2, -1], [1, 2, 1], [2, -1, -1]], "nearest_image_Å": 12.4, "means_over_directions_in_r²SCAN": {"optical_permittivity": 4.55, "static_permittivity": 17.6, "mean_longitudinal_optical_phonon_meV": 83}, "masses_of_one_band_and_valley_in_HSE06": {"electron": {"density_of_states": 1.6, "harmonic_mean": 1.3}, "hole": {"density_of_states": 3.1, "harmonic_mean": 2.7}}}, "notes_on_the_results": {"notes_with_values_in_HSE06_unless_they_name_another_method": ["In Al_Hf–N_O(0), N has left its site.", "Al_Hf–N_O(0) is never the lowest charge (a negative U), by at least 0.14 eV: +2 and -2 are equal at 2.43 eV from the valence band's edge, though their lowest states and its own aren't all on one kind of site.", "At the other charge's structure Al_Hf–N_O(0) has a lower electronic state than the one whose values are given: by 0.80 eV in HSE06 (net spin 2 μB), 0.73 eV in DD-r²SCAN (net spin 0 μB), 1.03 eV in HISS (net spin 2 μB) and 0.63 eV in r²SCAN (net spin 2 μB).", "Al_Hf–N_O(-1) is never the lowest charge (a negative U), by at least 0.09 eV: +2 and -2 are equal at 2.43 eV from the valence band's edge, though their lowest states and its own aren't all on one kind of site.", "In HSE06, DD-r²SCAN, HISS and r²SCAN the carrier changes its orbital on the defect between the minima. The curves keep to one orbital, so barriers beyond that change are less sure.", "In HSE06, DD-r²SCAN and HISS an atom moves by over 0.6 Å, so one straight vibration describes the change only roughly.", "In r²SCAN a curve has a hump between the minima, so the straight line is a poor path, and its barriers, phonon energies and cross-sections may be far off."]}, "run_times": ["HSE06 relaxation and search for lower electronic states in our DFT code, 3 runs (144 atoms): 33 to 82 s each on one H100.", "HSE06 in our DFT code: both charges' relaxations, the points of both curves, and the searches for lower electronic states (144 atoms): 456 s on one H100.", "HSE06 relaxation of the perfect supercell, and band edges in the primitive cell, in our DFT code (144 atoms): 19 s on one H200.", "HSE06 electron–phonon couplings with the band edges in our DFT code (144 atoms): 183 s on one H100.", "DD-r²SCAN in our DFT code: both charges' relaxations, the points of both curves, and the searches for lower electronic states (144 atoms): 533 s on one H100.", "DD-r²SCAN relaxation of the perfect supercell, and band edges in the primitive cell, in our DFT code (144 atoms): 17 s on one H200.", "HISS in our DFT code: both charges' relaxations, the points of both curves, and the searches for lower electronic states (144 atoms): 513 s on one H100.", "HISS relaxation of the perfect supercell, and band edges in the primitive cell, in our DFT code (144 atoms): 49 s on one H200.", "r²SCAN in our DFT code: both charges' relaxations, the points of both curves, and the searches for lower electronic states (144 atoms): 1,636 s on 32 vCPUs (Intel Xeon 6975P-C).", "r²SCAN relaxation of the perfect supercell, and band edges in the primitive cell, in our DFT code (144 atoms): 20 s on 32 vCPUs (AMD EPYC)."]}